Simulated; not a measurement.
{"material": "amorphous SiO₂/largely crystalline HfO₂ with an oxide layer of 75% Ra and 25% Dy", "family": "dipole layers between amorphous silica and largely crystalline hafnia", "design": {"dopant": "Ra", "codopant": "Dy", "share": 25}, "added_cations_1e14_per_cm2": {"Dy": 1.81, "Ra": 5.44}, "method": "Learned potentials made this structure. NEP89 quenched the two films, and PET-MAD relaxed them, and then, with every mass set to 25 u, melted the middle of the stack at 5000 K, held it at 3200 K for 4.5 ps, cooled it to 1400 K in 9 ps and then to 100 K, and relaxed it. r²SCAN in our DFT code at 500 eV (PAW, Γ point, dipole correction) then relaxed it for up to 12 steps, towards 0.12 eV/Å. Atoms tagged 0 stayed where the potentials put them, and those tagged 2 moved as one body. The undoped stacks' and crystalline oxides' values were calculated beforehand in our DFT code, with the same PAW files. A threshold shift is the vacuum step of a blank, which is the same stack with a layer of HfO₂, less this stack's. The learned potential is poor for open 4f shells, so it melted Y in place of Dy, and only the DFT relaxation tells the two apart. There Dy is trivalent, with its 4f electrons held in the core, so their levels are left out of the gap.", "check_against_measurements": "This method missed its check: for six elements, differences between mean shifts were 0.32 V off, where 0.25 was allowed and predicting no change gives 0.44. That supports a large change's direction, and not its size. The other quantities are unchecked. Measured with Dy alone, in other stacks: about −0.25 V from a 1 nm cap, of which an unknown share reached the interface (Van Elshocht et al., Journal of Vacuum Science and Technology B 27, 209, 2009). No measured shift was compared for Ra.", "limits": "There is no silicon channel, gate metal or fixed charge, and the layer was put at the interface by hand. The potentials have no explicit long-range electrostatics. PET-MAD's energies favour large dipoles more than r²SCAN's do, so it probably exaggerates differences between layers. The slab's free faces can set its gap. The melt's height is fixed by an assumed volume for each oxide, which the added thickness mostly repeats.", "note": "This is one small glass. Its step scatters from glass to glass by 0.6 to 1.2 V, depending on the layer, so only the mean of many is a prediction. A state's shares are as our DFT code divides it among the atoms, and another division would give other shares.", "caution": "Some of these results are doubtful; see the notes after them.", "zero_of_the_shifts": "The blank only adds HfO₂ to HfO₂, which should shift nothing, yet its vacuum step lies 0.26 ± 0.05 V from that of the stack with no layer, for an unknown cause. So the zero of these shifts is unsure by about that much, and those from the blank were mostly more negative than the measured ones.", "threshold_shift_of_all_cells_V": {"mean": -1.025, "standard_error": 0.08, "cells": 124, "mean_from_the_stack_with_no_layer": -0.768}, "r2SCAN": {"vacuum_step_hafnia_less_silica_eV": -1.552, "slab_gap_eV": 3.36, "highest_filled_state_shares": {"O": 0.94, "Si": 0.01, "Hf": 0.02, "Ra": 0.01, "Dy": 0.01}, "lowest_empty_state_shares": {"O": 0.56, "Si": 0.02, "Hf": 0.07, "Ra": 0.34, "Dy": 0.01}, "threshold_shift_V": 0.804, "largest_force_left_eV_per_angstrom": 1.11, "dopants": {"Dy": {"effective_coordination_number": 4.86, "oxygen_bond_angstrom": 2.229, "share_of_its_oxygens_on_Si": 0.6, "share_of_its_oxygens_on_Hf": 0.5}, "Ra": {"effective_coordination_number": 4.84, "oxygen_bond_angstrom": 2.747, "share_of_its_oxygens_on_Si": 0.23, "share_of_its_oxygens_on_Hf": 0.81}}, "Si_O_Si_bridges": 43, "oxygens_on_one_Si": 10, "O_O_bonds": 0}, "structure_from_the_learned_potentials": {"cell_angstrom": [10.5, 10.5, 30.0], "elements": "O Si Si O Si Si O O O O O O O O Si Si O Si O O Si O Si O O O O O O O O O Si Si Si Si O Si O O O O O O O O O Si Si Si O O Si O Si Si Si O O Si O Si O O O O O O O O Si O O O O Hf O Hf Hf O O Hf O O Hf O O O O O O O O O Hf O O O O Hf Hf O Hf Hf Hf O O Hf O Hf O O Hf Hf Hf O Hf O Hf Hf O Hf O O O O O O O O O O O O Hf O O Hf O O Hf Hf O O O Ra O O O Ra Dy O O O Ra Ra O Ra Dy Ra O", "tags": "00111101010010011110101010000111100000111001111110000100010111100000100121211221211121122222111212121221122221222221121211111112212111122221121211111111111111111", "positions_angstrom": [[3.792, 8.636, 7.794], [7.759, 6.128, 6.061], [9.105, 1.199, 9.509], [4.634, 10.111, 12.466], [10.466, 8.753, 9.037], [1.296, 8.214, 11.646], [2.529, 9.743, 5.865], [4.17, 4.962, 9.978], [0.84, 8.974, 7.668], [9.484, 7.454, 9.002], [9.82, 1.981, 8.196], [0.315, 0.647, 6.176], [1.136, 8.367, 10.05], [5.934, 2.507, 5.77], [5.158, 8.145, 8.535], [4.139, 0.101, 13.983], [1.832, 3.679, 14.008], [3.171, 1.167, 9.185], [5.614, 2.725, 10.311], [5.305, 6.587, 8.153], [2.936, 2.754, 13.136], [7.894, 6.068, 7.672], [8.21, 5.346, 15.721], [7.062, 10.428, 5.724], [9.609, 2.276, 10.655], [6.581, 5.103, 5.612], [7.075, 1.338, 7.922], [5.059, 8.904, 5.487], [7.426, 7.683, 5.652], [2.952, 8.304, 11.816], [0.844, 6.801, 12.209], [7.476, 1.046, 10.117], [9.082, 3.779, 11.158], [0.003, 4.905, 6.2], [1.467, 10.311, 6.949], [2.9, 5.617, 5.994], [6.392, 8.9, 7.792], [5.436, 4.038, 6.078], [7.952, 3.713, 15.961], [5.027, 8.596, 10.12], [10.335, 4.063, 12.305], [0.161, 3.307, 6.046], [8.515, 2.015, 5.874], [6.984, 6.09, 16.483], [0.548, 9.485, 12.278], [10.134, 1.969, 14.073], [2.961, 2.603, 9.94], [0.552, 2.877, 13.142], [6.146, 1.592, 9.232], [7.073, 1.446, 6.304], [10.377, 5.223, 7.798], [4.625, 1.343, 8.502], [3.629, 8.592, 6.158], [9.018, 4.924, 9.977], [6.535, 8.962, 6.153], [9.963, 1.967, 6.576], [4.356, 5.309, 8.417], [3.939, 3.591, 12.195], [9.2, 5.596, 5.478], [4.183, 3.464, 10.576], [3.224, 0.014, 10.311], [3.957, 9.341, 11.14], [9.672, 10.161, 9.429], [1.372, 5.433, 5.526], [4.016, 4.548, 5.407], [2.956, 5.472, 7.619], [5.168, 4.098, 7.693], [2.117, 0.875, 8.023], [1.712, 1.944, 12.404], [3.246, 7.139, 5.586], [9.157, 5.873, 8.651], [5.444, 0.019, 14.909], [4.365, 7.488, 24.593], [0.868, 3.973, 20.976], [0.867, 10.302, 24.548], [6.172, 9.96, 20.403], [2.753, 10.136, 19.213], [0.867, 3.682, 23.058], [4.367, 8.934, 23.071], [9.612, 7.874, 17.93], [6.119, 5.097, 22.577], [2.574, 4.519, 20.108], [1.901, 7.853, 17.973], [4.138, 7.788, 15.875], [4.366, 3.682, 23.061], [6.207, 9.603, 18.509], [4.847, 1.09, 20.413], [6.119, 10.347, 22.587], [0.866, 5.048, 24.534], [7.864, 10.302, 24.548], [7.869, 5.049, 24.534], [2.617, 5.096, 22.578], [7.717, 3.867, 20.932], [9.651, 10.073, 19.244], [2.551, 8.194, 19.884], [7.864, 2.244, 24.589], [7.874, 8.939, 20.944], [7.864, 7.489, 24.592], [7.414, 1.142, 20.562], [6.116, 6.344, 24.164], [9.58, 4.746, 20.344], [4.365, 2.242, 24.592], [0.867, 8.936, 23.074], [2.225, 8.305, 15.987], [9.51, 9.826, 17.13], [2.617, 2.568, 22.776], [9.617, 7.821, 22.782], [7.866, 8.935, 23.072], [9.615, 10.348, 22.592], [6.094, 2.693, 20.462], [6.116, 7.821, 22.781], [2.616, 10.348, 22.589], [9.616, 6.343, 24.164], [9.615, 1.101, 24.173], [2.616, 6.344, 24.164], [0.89, 8.695, 20.924], [9.482, 0.922, 20.648], [0.866, 2.244, 24.588], [9.631, 8.034, 19.997], [6.116, 1.097, 24.17], [0.853, 10.196, 16.561], [0.494, 6.175, 17.654], [4.437, 8.804, 20.882], [4.466, 3.874, 20.908], [9.506, 2.577, 19.476], [6.282, 2.996, 18.488], [8.815, 9.751, 15.277], [9.616, 2.569, 22.778], [4.37, 10.3, 24.545], [9.817, 5.534, 16.107], [4.368, 5.048, 24.534], [8.343, 5.914, 14.2], [8.508, 6.453, 20.409], [2.773, 2.56, 19.353], [8.196, 3.023, 17.889], [9.617, 5.096, 22.576], [6.115, 2.569, 22.777], [7.865, 3.683, 23.059], [2.617, 7.822, 22.781], [0.458, 6.361, 19.759], [2.737, 0.994, 20.621], [2.616, 1.099, 24.171], [0.864, 1.241, 20.973], [0.866, 7.488, 24.592], [9.303, 4.727, 18.329], [6.784, 8.176, 14.815], [3.396, 6.357, 19.855], [7.754, 3.674, 11.977], [3.862, 1.783, 14.032], [0.974, 2.345, 17.406], [0.321, 10.22, 14.168], [1.878, 4.729, 18.176], [1.795, 6.258, 15.924], [2.776, 9.987, 14.614], [4.726, 0.641, 17.377], [7.338, 2.102, 13.769], [0.62, 8.153, 14.79], [4.241, 5.344, 16.341], [0.208, 6.144, 14.081], [6.032, 6.378, 20.237], [8.783, 1.281, 17.203]]}, "structure_after_r2SCAN": {"cell_angstrom": [10.5, 10.5, 30.0], "elements": "O Si Si O Si Si O O O O O O O O Si Si O Si O O Si O Si O O O O O O O O O Si Si Si Si O Si O O O O O O O O O Si Si Si O O Si O Si Si Si O O Si O Si O O O O O O O O Si O O O O Hf O Hf Hf O O Hf O O Hf O O O O O O O O O Hf O O O O Hf Hf O Hf Hf Hf O O Hf O Hf O O Hf Hf Hf O Hf O Hf Hf O Hf O O O O O O O O O O O O Hf O O Hf O O Hf Hf O O O Ra O O O Ra Dy O O O Ra Ra O Ra Dy Ra O", "tags": "00111101010010011110101010000111100000111001111110000100010111100000100121211221211121122222111212121221122221222221121211111112212111122221121211111111111111111", "positions_angstrom": [[3.792, 8.636, 7.794], [7.759, 6.128, 6.061], [9.062, 1.17, 9.476], [4.759, 10.05, 12.386], [10.464, 8.751, 9.042], [1.264, 8.078, 11.682], [2.529, 9.743, 5.865], [4.191, 4.992, 9.978], [0.84, 8.974, 7.668], [9.483, 7.452, 8.993], [9.82, 1.981, 8.196], [0.315, 0.647, 6.176], [1.085, 8.413, 10.109], [5.934, 2.507, 5.77], [5.158, 8.145, 8.535], [4.573, 0.042, 13.946], [2.0, 3.402, 13.957], [3.172, 1.18, 9.182], [5.644, 2.768, 10.248], [5.305, 6.587, 8.153], [3.186, 2.587, 13.096], [7.894, 6.068, 7.672], [9.06, 5.112, 15.711], [7.062, 10.428, 5.724], [9.58, 2.206, 10.628], [6.581, 5.103, 5.612], [7.075, 1.338, 7.922], [5.059, 8.904, 5.487], [7.426, 7.683, 5.652], [2.902, 8.386, 11.83], [1.084, 6.552, 12.095], [7.446, 1.0, 10.102], [9.225, 3.753, 11.164], [0.003, 4.905, 6.2], [1.467, 10.311, 6.949], [2.9, 5.617, 5.994], [6.392, 8.9, 7.792], [5.436, 4.038, 6.078], [8.829, 3.476, 15.98], [5.006, 8.554, 10.114], [10.566, 3.763, 12.24], [0.161, 3.307, 6.046], [8.515, 2.015, 5.874], [7.777, 5.9, 16.316], [0.307, 9.135, 12.445], [10.434, 1.514, 13.881], [2.978, 2.638, 9.894], [0.788, 2.534, 13.023], [6.136, 1.584, 9.23], [7.073, 1.446, 6.304], [10.377, 5.223, 7.798], [4.625, 1.343, 8.502], [3.629, 8.592, 6.158], [9.114, 4.908, 9.976], [6.535, 8.962, 6.153], [9.963, 1.967, 6.576], [4.356, 5.309, 8.417], [4.007, 3.599, 12.15], [9.2, 5.596, 5.478], [4.209, 3.482, 10.542], [3.244, 0.022, 10.288], [3.956, 9.348, 11.133], [9.621, 10.137, 9.382], [1.372, 5.433, 5.526], [4.016, 4.548, 5.407], [2.956, 5.472, 7.619], [5.168, 4.098, 7.693], [2.117, 0.875, 8.023], [2.047, 1.7, 12.324], [3.246, 7.139, 5.586], [9.157, 5.873, 8.651], [6.021, -0.075, 14.613], [5.648, 6.843, 24.566], [2.145, 3.354, 20.937], [2.15, 9.657, 24.522], [7.515, 9.356, 20.34], [3.961, 9.453, 19.108], [2.15, 3.038, 23.032], [5.65, 8.289, 23.044], [10.634, 7.253, 18.097], [7.402, 4.452, 22.55], [3.8, 3.829, 19.955], [2.975, 7.237, 17.933], [4.924, 7.806, 15.855], [5.649, 3.037, 23.034], [8.098, 9.17, 18.414], [6.155, 0.438, 20.282], [7.402, 9.702, 22.56], [2.149, 4.403, 24.506], [9.147, 9.657, 24.521], [9.152, 4.404, 24.507], [3.9, 4.451, 22.551], [9.017, 3.215, 20.94], [10.833, 9.506, 19.349], [3.696, 7.488, 19.76], [9.147, 1.599, 24.562], [9.083, 8.229, 20.967], [9.147, 6.844, 24.565], [8.697, 0.524, 20.678], [7.398, 5.699, 24.136], [10.842, 4.095, 20.295], [5.647, 1.597, 24.565], [2.15, 8.291, 23.047], [2.929, 8.005, 15.901], [9.999, 9.144, 17.38], [3.9, 1.922, 22.749], [10.9, 7.176, 22.755], [9.149, 8.29, 23.045], [10.898, 9.703, 22.565], [7.369, 2.069, 20.411], [7.398, 7.176, 22.754], [3.899, 9.704, 22.562], [10.899, 5.698, 24.137], [10.898, 0.456, 24.146], [3.899, 5.699, 24.136], [2.173, 8.082, 20.925], [10.779, 0.427, 20.656], [2.149, 1.599, 24.561], [10.857, 7.402, 20.082], [7.399, 0.452, 24.143], [1.405, 9.364, 16.621], [1.529, 5.602, 17.582], [5.738, 8.201, 20.778], [5.738, 3.232, 20.873], [10.734, 1.998, 19.396], [7.597, 2.484, 18.497], [9.363, 9.033, 15.487], [10.898, 1.924, 22.751], [5.653, 9.655, 24.518], [10.63, 5.381, 16.127], [5.65, 4.403, 24.507], [9.199, 5.555, 14.152], [9.776, 5.778, 20.429], [4.053, 1.887, 19.345], [9.398, 2.538, 17.711], [10.9, 4.451, 22.549], [7.397, 1.924, 22.75], [9.148, 3.038, 23.032], [3.9, 7.177, 22.754], [1.728, 5.774, 19.751], [4.062, 0.257, 20.559], [3.899, 0.454, 24.144], [2.196, 0.616, 20.927], [2.149, 6.843, 24.566], [10.54, 4.151, 18.264], [7.574, 7.686, 14.194], [4.666, 5.684, 19.61], [7.893, 3.754, 11.985], [4.27, 1.718, 13.916], [2.221, 1.323, 17.543], [0.622, 9.776, 14.383], [2.974, 4.064, 18.078], [2.631, 5.908, 15.819], [3.323, 9.981, 14.819], [5.962, -0.38, 17.19], [7.801, 2.008, 13.707], [1.635, 7.8, 14.423], [5.124, 5.328, 16.684], [0.947, 5.768, 14.007], [7.275, 5.743, 20.247], [9.895, 0.756, 17.113]]}, "notes_on_the_results": {"known_limit": "Where our DFT code holds a lanthanide's 4f shell in the core, it uses pslibrary's PAW files with an added f projector. That projector was set by agreement with VASP, so a repeat in VASP isn't wholly independent. "}, "run_times": ["melt and quench of 2 cells with the learned potential PET-MAD, 64 runs (161 atoms): 2,037 to 5,938 s each on 4 vCPUs (AMD EPYC, Intel Xeon).", "r²SCAN relaxation in our DFT code, 127 runs (161 atoms): 320 to 2,757 s each on 16 vCPUs (AMD EPYC, Intel Xeon).", "HSE06 single point in our DFT code, 4 runs (161 atoms): 553 to 1,303 s each on 16 vCPUs (AMD EPYC, Intel Xeon)."]}